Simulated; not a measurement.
{"formula": "Ca2GaIrO6", "space_group": "C2/m", "property": "infrared spectrum", "method": {"name": "PBEsol+U (U = 2.5 eV on Ir), from the harmonic vibrations at Γ and the Born charges", "program": "dft", "known_error": "In our tests of r²SCAN on 200 measured infrared and Raman lines of 41 crystals, half of the frequencies were within 1.6% and nine in ten within 7%, soft ones worst, but no intensity was compared with a measurement; none of those tests was on a magnet or was in PBEsol+U."}, "notes": ["By symmetry, the optical modes are 7Ag + 5Bg, seen in Raman spectra alone; and 6Au + 9Bu, seen in infrared spectra alone.", "Only a few kinds of bond are examined in naming a mode's motion, so it may also stretch others.", "The magnetic order has less symmetry than the atoms, and the modes are averaged over its domains, so any splitting that it causes is left out.", "The lines are at their harmonic, transverse frequencies. Stability away from Γ wasn't calculated. Intensities are areas, averaged over directions and for a mole of the formula as it's written. A relative one has the largest as 100, and is null where symmetry forbids the line. Brackets give the direction of the field that is absorbed. Only the main shares of the kinetic energy are given.", "The remaining notes are on the crystal's structure and ground state.", "The ground state's two gaps alone don't show whether spin–orbit coupling has inverted the bands.", "With spin–orbit coupling a gap in r²SCAN is usually too narrow, unless the bands are inverted, so it needn't be nearer the real one than the gap without.", "The magnetic orders were compared without spin–orbit coupling, which is strong on Ir, and can change which is lowest.", "r²SCAN can choose the wrong magnetic order, or give one to a crystal that really has none."], "caution": "Some of these results are doubtful; see the notes after them.", "values": {"infrared_active_lines": 15, "strongest_line_cm-1": null}, "structure": {"cell": {"a": 9.365, "b": 5.405, "c": 5.454, "beta": 125.33}, "sites": [["Ca", "4i", 0.2504, 0, 0.7369], ["Ga", "2a", 0, 0, 0], ["Ir", "2d", 0, 0.5, 0.5], ["O", "4i", 0.2487, 0, 0.1538], ["O", "8j", 0.0527, 0.2487, 0.3057]], "relaxed_in": "r²SCAN", "starting_structure": "a calculated one, made by putting other elements into a structure from the Materials Project or the Crystallography Open Database and relaxing it with the learned potential PET-OMat"}, "ground_state": {"method": "r²SCAN", "program": "dft", "energy_above_hull_meV_per_atom": 51, "magnetic_order": "antiferromagnetic"}, "notes_on_the_results": {"notes": ["In r²SCAN the gap is under 0.3 eV, so the crystal was relaxed again in PBEsol+U, with a U of 2.5 eV on Ir. These results are for that crystal, and the structure that is given is the one from which it began. The new cell is 0.5% smaller, and its gap on the k-mesh is 0.28 eV. In PBEsol+U the gap is only 0.24 eV, under the 0.3 eV that we ask of an infrared spectrum. So the spectrum's numbers are only as calculated, and none but the number of lines counts as a value.", "The Born charges, as means over directions and each element's atoms, are 2.48 for Ca, 4.64 for Ga, 5.21 for Ir and −2.47 for O. A line's dipole needn't follow from the mean Born charges, since their principal values run from −4.05 to −1.61 for O.", "Spin–orbit coupling more than halves the gap in r²SCAN, so these values, which leave it out, may be far off.", "The remaining notes are on the crystal's structure and ground state.", "In its magnetic order, a distortion strains the crystal by up to 0.6% and shifts atoms by up to 0.03 Å, which is averaged out in the structure that is given.", "Without a U, the gap in r²SCAN of a compound with moments on an open d shell can be several times too narrow.", "By the formula's charges, its Ir has four 5d electrons, and in an octahedron spin–orbit coupling usually leaves such an ion with no moment (J = 0). So the real crystal may well have no moments on Ir, and no order of them. In our tests K₂OsBr₆ and Ba₂YIrO₆ kept their moments even with the coupling, though both are really non-magnetic (Warzanowski et al., doi:10.1103/PhysRevB.108.125120, 2023; and Hammerath et al., arXiv:1707.06027, 2017)."]}, "run_times": {"this_property": ["PBEsol+U single point, 12 runs (20 atoms, spin-polarised): from 10 s (24 k-points, light settings) to 23 s (36 k-points) on 4 vCPUs (AMD EPYC), summing to 2.9 min.", "PBEsol+U single point, 2 runs (20 atoms, 192 k-points, spin-polarised): 16 to 21 s each on 16 vCPUs (AMD EPYC).", "PBEsol+U search for the lowest filling of the orbitals, 2 runs (20 atoms, 12 k-points, spin-polarised, light settings): 6 to 66 s each on 4 vCPUs (AMD EPYC).", "PBEsol+U relaxation (20 atoms, 90 k-points, spin-polarised, 7 steps): 25 s on 16 vCPUs (AMD EPYC).", "PBEsol+U single point with band energies, 3 runs (20 atoms, 192 k-points, spin-polarised): from 21 s (bands at 52 k-points) to 43 s (bands at 296 k-points) on 16 vCPUs (AMD EPYC), summing to 87 s.", "PBEsol+U DFPT Γ-point phonons, permittivity and Born charges with their ground state (20 atoms, 192 k-points, further k-points of its own for the field's response, spin-polarised): 6.9 min on 16 vCPUs (AMD EPYC).", "Together these used 2.8 vCPU-hours."]}}